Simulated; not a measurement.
{"formula": "PdPtAu2", "space_group": "R3m", "property": "orbital make-up of the electronic states", "method": {"name": "r²SCAN, with Löwdin's projections of the states", "program": "our DFT code", "known_error": "In our tests on 61 crystals, our DFT code and VASP agreed within 0.05 eV on a centre and 1 point on a share nine times in ten, but another choice of orbitals often changes a share by 10 to 60% of itself, and typically moves a centre by 0.1 eV, or by 0.3 for an early metal's d and 0.7 for a metal's p."}, "notes": ["Our DFT code projects the states on free atoms' orbitals, made orthogonal by Löwdin's method, and our own script averages over energy, so counts and shares are approximate.", "A shell's centre is the mean energy of the middle 80% of its filled states, over all its element's atoms, and its marks are the means around their 10% and 90% points. Its count includes its share of the bonds, so a formally empty shell has one too.", "Energies are from the Fermi level, and states are counted down to −12 eV. A shell may have gaps between its marks, so its centre is a mean and needn't be a level. Weight in a distant band can pull a mark far out, and the centre too.", "Densities of states are of both spins, and are converged to about 5%, except beside narrow peaks and in dips. Those at the Fermi level are averaged over about 0.1 eV, so beside a steep edge they take in its tail.", "The rest of the states lies in shells that aren't named, such as most elements' outer s, or in no orbital, as between the atoms. Most metals' empty p shells aren't projected on, so their neighbours' counts and shares take in part of that weight.", "These states are calculated without spin–orbit coupling, which would split Au 5d and Pt 5d."], "values": {"filled_shells": {"Pd 4d": {"electrons_per_atom": 9.4, "centre_eV": -2.1, "lower_mark_eV": -4.5, "upper_mark_eV": -0.5}, "Pt 5d": {"electrons_per_atom": 9.0, "centre_eV": -2.69, "lower_mark_eV": -5.5, "upper_mark_eV": -0.6}, "Au 5d": {"electrons_per_atom": 9.7, "centre_eV": -4.08, "lower_mark_eV": -6.1, "upper_mark_eV": -1.4}}, "states_at_the_fermi_level_per_eV_per_atom": 0.51, "mean_states_per_eV_per_atom_in_ranges_from_the_fermi_level": {"−1.5 to 0 eV": 1.51, "−0.3 to 0 eV": 0.68, "0 to 0.3 eV": 0.42, "0 to 1.5 eV": 0.33}, "shares_at_the_fermi_level_percent": {"Pd 4d": 41, "Pt 5d": 32, "Au 5d": 8, "the rest": 18}, "states_at_the_fermi_level_per_eV_per_atom_of_its_element": {"Pd 4d": 0.85, "Pt 5d": 0.66, "Au 5d": 0.087}}, "structure": {"cell": {"a": 2.823, "c": 28.283}, "sites": [["Pd", "3a", 0, 0, 0], ["Pt", "3a", 0, 0, 0.1672], ["Au", "3a", 0, 0, 0.5844], ["Au", "3a", 0, 0, 0.7495]], "relaxed_in": "r²SCAN", "starting_structure": "a calculated one from the Alexandria database"}, "ground_state": {"method": "r²SCAN", "program": "our DFT code", "energy_above_hull_meV_per_atom": 67, "magnetic_order": "none"}, "notes_on_the_results": {"notes": ["Within 1.5 eV of the Fermi level the density of states, per eV and atom and averaged over about 0.1 eV, is highest (2.05) at −0.60 eV. Within 1.5 eV of the Fermi level it is lowest (0.27) at the upper end of that range."]}, "run_times": {"this_property": ["Our DFT code, r²SCAN single point with density of states (4 atoms, 14×14×14 k-mesh, 27×27×27 k-mesh for the density of states): 53 s on 16 vCPUs (Intel Xeon)."]}}